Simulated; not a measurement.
{"film": "amorphous In–Ga–Zn oxide (In:Ga:Zn = 1:2:1)", "defect": "an oxygen vacancy", "series": "Oxygen vacancies in amorphous In–Ga–Zn oxide (In:Ga:Zn = 1:2:1), from site to site", "method": "Plane-wave PAW DFT in our DFT code, at the one k-point (¼, ¼, ¼) and at the film's own fixed lattice. r²SCAN found the structures, with the middle of a smooth cutoff at 330 eV in the searches and then at 540 eV. HSE06, DD-PBE0 and HISS are single points at those structures, at 510 eV. DD-PBE0 has 1/ε∞ = 0.287 of exact exchange, by the film's calculated ε∞, and HISS is a double range-separated hybrid. An even number of electrons was relaxed without spin, and then tested for a lower magnetic state in r²SCAN, but in the hybrids only at saddles with a narrow gap. \"HSE06, relaxed\" is no single point, but has each structure converged again in HSE06. At each charge DFT relaxed starting structures about the site, and for a full shell that stayed there a learned potential proposed more. The lowest form at the site was taken, which needn't be the lowest in the cell. Where hops were searched, it then settled, step by step, into any lower minimum that it reaches with its electrons kept, either over less than 0.2 eV or, if that minimum is no hop away, by a way no higher than its lowest hop. Values are for the settled form unless they say otherwise. A vacancy lies at that O site of the perfect film which is left over when all O are matched to those by the least movement, so it can move while trapped electrons stay on some of the same metals. An ionised one often settles at another site, and its main level then includes that move. Annealing, which wasn't done, would let an ionised one find lower sites and the glass close up further about it, and so raise its levels. A formation energy has the Fermi level at the conduction edge, counts O from ½O₂ and H from ½H₂ at rest, and has Kumagai and Oba's correction for a charge's images. A level (q/q′) is the Fermi level at which those charges tie. Levels are counted from the same method's conduction edge in the perfect cell, with its atoms at rest, so a negative one is in the gap and a positive one in the band. That edge is at Γ, from a 2×2×2 mesh. Electrons that spread over more than a quarter of the atoms are the band's, and give no value. Atoms' shares and charges, lengths and harmonic wavenumbers are r²SCAN's. A free energy adds the ideal gas and three modes for each atom that comes or goes, and no other change in the film's vibrations or edges. To see whether the glass itself had relaxed, each full shell's form was undone, with any missing O put back in the best of up to 25 holes. A form one hop away wasn't, and may include such a gain. It's the end of one of the lowest few hops, and others may end lower. In, Ga and Zn count as bonded to O within 2.65, 2.35 and 2.5 Å, and to H within 2.45, 2.2 and 2.25. A bond to O is broken or made if it passes that by 0.15 Å on both sides. Coordinates are in Å from the O, the vacant site, the H or the middle of two H.", "film's_making": "The film is modelled by 8 cubic, periodic and stoichiometric cells of 171 atoms, with no surface and no hydrogen of their own. A learned potential cooled each from a melt, at 10 K/ps from 1,900 to 700 K, at no pressure. r²SCAN relaxed the cells to zero pressure, though a cube keeps a shear stress of about 1 GPa, and aged them: it put a vacancy (neutral, and +2) or a proton at each O, or a hydride beside each metal atom, relaxed, undid that and relaxed again, and kept any form that was over 0.04 eV lower with no O–O or metal–metal bond. A wider search can still find lower ones. A sputtered or ALD film isn't made so, and its structure may differ.", "known_errors": "At 34 sites r²SCAN's search was repeated with twice the effort and another seed. Of their 60 forms, 49 kept their energy within 0.05 eV. Seven came out lower, by up to 0.4 eV (about 30% of r²SCAN's gap), and four higher, by up to 0.75. Forms in five compositions were relaxed again in cells eight times as large, in r²SCAN at the lower cutoff and with no new search. Some bare vacancies then gave their electrons to the band, and fell by 0.4 to 1.5 eV (30% of r²SCAN's gap or more), so the small cell can hold forms that a film wouldn't. They were all three neutral ones whose filled level lay within 0.3 eV of the conduction edge, three of 13 from there to 0.7, and seven of nine at +1 within 0.6, but none of 13 deeper forms. With electrons kept at the defect, 39 levels moved by 0.05 eV (root mean square; 4% of that gap), and 81 formation energies by 0.06, but 20 others, in which more than five atoms move over 0.5 Å, by 0.18 (15%). At the same structures, 16 r²SCAN levels differed in VASP by 0.04 eV, and 40 formation energies by 0.07 (root mean squares; 3 and 5% of the gap). From each method's conduction edge, 29 levels lay on average 0.57 eV higher in r²SCAN than in the RPA with G₀W₀'s edge, and 0.40 higher in HSE06 (19 and 14% of G₀W₀'s gap). DD-PBE0's and HISS's differed from the RPA's by 2 and 5% of it (root mean squares), though their gaps are 17% wider. Where the ionised vacancy barely stays at its site, how far it settles depends on the search. ", "lab_check": "We found no measured thermodynamic level or formation energy of this defect in an amorphous film, so those and their trends with composition are unchecked. In crystalline ZnO, each method makes the vacancy deep, with no stable +1 charge, as is observed. Its filled level's depth there was 32% (1.0 eV) less than its absorption peak's energy in HSE06, which misses our bar of 0.8 eV, and 9 to 11% less in DD-PBE0 and HISS. With no bar set, 53 neutral vacancies' filled levels in amorphous InGaZnO₄ were compared with the mean optical depths of states in two sorts of transistor, which were put down to vacancies only by comparison with DFT. On average HSE06's were 17 and 31% too shallow, DD-PBE0's 36 and 13% too deep, and HISS's within 15%. HSE06's gap of amorphous InGaZnO₄ is 21% under measured ones, and DD-PBE0's and HISS's are 8 to 9% over.", "cell": {"atoms": "In18 Ga36 Zn18 O99", "side_Å": 12.88, "film's_density_g/cm³": 5.66}, "site": "cell 2, site 98 (InGa2), an O that was chosen at random, apart from its cell's others, but its defect then led to a lower form of the cell, in which it needn't be a typical one", "that_O_in_the_perfect_film": {"its_metals_(and_how_many_O_each_has)": "Ga at 1.84 Å (4 O), Ga at 1.89 Å (4 O), In at 2.06 Å (5 O)", "Bader_charge_e": -1.31, "electron's_potential_energy_over_the_mean_at_O_eV": -0.18, "atoms_within_3.5_Å_xyz": "O 0.00 0.00 0.00; Ga -1.67 -0.71 -0.29; Ga 0.32 1.80 0.47; In 1.55 -1.35 -0.06; O 0.98 2.20 -1.18; O -2.82 0.68 0.08; O -1.64 -2.36 0.59; O -0.66 -0.82 2.77; O 1.27 1.78 2.03; O -1.86 -1.07 -2.08; O 0.80 -2.36 -1.79; O -1.16 2.84 0.67; O 2.68 -0.72 1.71; Ga -0.28 -1.47 -2.96; O 1.09 -2.88 1.28; Zn -0.07 1.95 -2.73; Ga -0.50 -2.61 2.23"}, "cell's_gap_eV": {"r²SCAN": 1.63, "HSE06": 2.77, "DD-PBE0": 3.84, "HISS": 3.71, "HSE06, relaxed": 2.81}, "calculated_static_permittivity_in_the_correction": 12.2, "charges": [{"charge": "+2", "starting_structures": "28, of which 2 went to another place or bonding", "film's_change": {"furthest_move": "O by 1.62 Å", "move_over_0.5_Å": "7 O, 2 Zn and 1 Ga", "bonds_broken": "1 Ga–O and 5 Zn–O", "bonds_made": "3 Ga–O and 3 Zn–O"}, "atoms_within_3.5_Å_xyz": "O -0.01 -1.09 -1.20; In 1.53 -0.91 0.09; O 1.04 1.56 -0.98; Ga -1.80 -0.96 -0.57; O -2.62 0.63 -0.08; O -0.72 -0.77 2.68; Ga 0.88 2.74 0.48; O 1.17 1.79 2.04; O -1.79 -2.40 0.59; O 1.03 -2.71 1.18; Zn 0.01 1.78 -2.63; O 2.75 -0.63 1.71; Ga -0.50 -1.34 -3.02; Ga -0.56 -2.57 2.17; Zn -2.22 2.46 -0.80", "formation_energy_eV": {"r²SCAN": 3.7, "HSE06": 4.07, "DD-PBE0": 5.06, "HISS": 5.31, "HSE06, relaxed": 4.08}, "of_which_the_images'_correction_in_r²SCAN_eV": 0.42, "a_lower_form_one_hop_away": {"hop": "the vacancy moves", "barrier_in_r²SCAN_eV": 1.09, "formation_energy_eV": {"r²SCAN": 2.27, "HSE06": 2.5, "DD-PBE0": 3.42, "HISS": 3.38, "HSE06, relaxed": 2.57}}}, {"charge": "+1", "starting_structures": "4, of which 2 gave electrons to the conduction band", "trapped_electrons": {"of_the_highest_filled_level": "Ga with 3 O has 22% (and gains 0.38 e), In with 4 O has 18% (and gains 0.31 e)", "closest_of_those_metals": "Ga–In at 2.98 Å, against 3.30 in the perfect film"}, "film's_change": {"furthest_move": "O by 0.93 Å", "move_over_0.5_Å": "2 O and 1 Ga", "bonds_broken": "2 Zn–O", "bonds_made": "1 Ga–O"}, "trapped_electrons'_Kohn–Sham_level_eV": {"r²SCAN": -1.09, "HSE06": -1.77, "DD-PBE0": -2.74, "HISS": -2.43, "HSE06, relaxed": -1.76}, "formation_energy_eV": {"r²SCAN": 4.2, "HSE06": 4.38, "DD-PBE0": 4.95, "HISS": 5.31, "HSE06, relaxed": 4.41}, "of_which_the_images'_correction_in_r²SCAN_eV": 0.1}, {"charge": "0", "starting_structures": "31, of which 8 gave electrons to the conduction band", "trapped_electrons": {"of_the_highest_filled_level": "Ga with 3 O has 21% (and gains 0.61 e), In with 4 O has 18% (and gains 0.55 e)", "closest_of_those_metals": "Ga–In at 2.64 Å, against 3.30 in the perfect film"}, "film's_change": {"furthest_move": "Ga by 1.00 Å", "move_over_0.5_Å": "1 Ga and 1 O", "bonds_broken": "2 Zn–O", "bonds_made": "1 Ga–O"}, "atoms_within_3.5_Å_xyz": "Ga -1.27 -0.61 -0.26; In 1.32 -1.13 -0.07; O 0.98 1.81 -1.13; O -2.57 0.74 0.08; Ga 0.81 2.70 0.50; O -1.76 -1.02 -2.03; O -1.69 -2.31 0.60; O -0.66 -0.82 2.74; O 1.21 1.79 2.05; O 0.87 -2.42 -1.89; O 2.66 -0.68 1.70; O 1.08 -2.84 1.25; Zn -0.05 1.88 -2.73; Ga -0.25 -1.51 -2.99; O -0.96 3.17 0.63; Zn -2.16 2.55 -0.80; Ga -0.51 -2.61 2.20", "trapped_electrons'_Kohn–Sham_level_eV": {"r²SCAN": -0.93, "HSE06": -1.61, "DD-PBE0": -2.56, "HISS": -2.2, "HSE06, relaxed": -1.66}, "formation_energy_eV": {"r²SCAN": 3.58, "HSE06": 3.42, "DD-PBE0": 3.52, "HISS": 3.92, "HSE06, relaxed": 3.41}}], "level_(+2/0)_from_the_conduction_edge_eV": {"r²SCAN": -0.06, "HSE06": -0.33, "DD-PBE0": -0.77, "HISS": -0.7, "HSE06, relaxed": -0.33}, "that_level_with_the_lower_forms_one_hop_away_eV": {"r²SCAN": 0.65, "HSE06": 0.46, "DD-PBE0": 0.05, "HISS": 0.27, "HSE06, relaxed": 0.42}, "stable_charge_at_the_conduction_edge,_before_any_hop": {"r²SCAN": "0", "HSE06": "0", "DD-PBE0": "0", "HISS": "0", "HSE06, relaxed": "0"}, "those_methods_agree_on_it": true, "levels_with_every_charge_at_the_chosen_site_eV": {"(+2/+1)": {"r²SCAN": 0.5, "HSE06": 0.31, "DD-PBE0": -0.11, "HISS": 0.01, "HSE06, relaxed": 0.32}, "(+1/0)": {"r²SCAN": -0.62, "HSE06": -0.97, "DD-PBE0": -1.43, "HISS": -1.4, "HSE06, relaxed": -0.99}}, "correlation_energy_U_there,_the_second_electron's_level_less_the_first's_eV": {"r²SCAN": -1.12, "HSE06": -1.28, "DD-PBE0": -1.32, "HISS": -1.4, "HSE06, relaxed": -1.32}, "notes": ["Adding this defect and undoing it lowered the cell by 1.22 eV in r²SCAN, so the search began again from the lower cell, in which the chosen O may have moved, and all values are counted from that.", "At charge +1, the program warns of unconfirmed_state in r²SCAN.", "In r²SCAN, HSE06, DD-PBE0, HISS and relaxed HSE06, the other charge is the stable one after that hop."], "note_on_the_runs": "A run of rough relaxations has up to four, with the time of all and the steps of the longest.", "run_times": ["rough r²SCAN relaxations of a search, in our DFT code, 96 runs (170 to 171 atoms): 50 to 819 s each on 8 vCPUs (AMD EPYC).", "relaxations with a learned potential, and not DFT, 6 runs (170 atoms): 5 to 8 s each on one shared H100.", "r²SCAN relaxation and single point, in our DFT code, 5 runs (170 to 171 atoms): 142 to 489 s each on 8 vCPUs (AMD EPYC).", "single points in HSE06, DD-PBE0, HISS, with the search for lower states, in our DFT code, 3 runs (170 to 171 atoms): 36 to 37 s each on one H200.", "HSE06 relaxation and single point, in our DFT code, 3 runs (170 to 171 atoms): 20 to 21 s each on one H200.", "rough r²SCAN relaxations of a search, in our DFT code, 2 runs (170 atoms): 324 to 617 s each on 4 vCPUs (AMD EPYC).", "single points in HSE06, DD-PBE0, HISS, with the search for lower states, in our DFT code (170 atoms): 5,498 s on 16 vCPUs (AMD EPYC).", "HSE06 relaxation and single point, in our DFT code (170 atoms): 4,288 s on 16 vCPUs (Intel Xeon).", "the molecule O₂ in each method, in our DFT code (2 atoms): 88 s on one H200.", "r²SCAN force constants by finite differences, in our DFT code (171 atoms): 159 s on 8 vCPUs (AMD EPYC).", "single points in r²SCAN, HSE06, DD-PBE0, HISS, with the search for lower states, in our DFT code (171 atoms): 119 s on one H200.", "single points in HSE06, with the search for lower states, in our DFT code (171 atoms): 38 s on one H200.", "r²SCAN relaxation and single point, in our DFT code (171 atoms): 14 s on one H200."]}